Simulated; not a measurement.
{"formula": "Ba3Np2VO9", "space_group": "Cc", "property": "relaxed structure and formation energy", "method": {"name": "r²SCAN+U (U = 1 eV on Np and 1 eV on V)", "program": "dft", "known_error": "On 18 oxides and halides of Np and Pu in our tests, each left out of the fit of its elements' energies, it missed measured formation enthalpies by 0.04 eV per atom on average, but, partly against estimated enthalpies, it put some halides 0.05 to 0.27 too low."}, "notes": ["A learned potential took the relaxation's first steps, and DFT finished it. No distortion of lower symmetry was looked for, except any that an order of spins or orbitals brings, so the crystal may be unstable against one.", "The values with spin–orbit coupling rest on a further run, with no atom moved and the spins started along c. All the others leave it out.", "The hull is built from a list of measured and predicted phases of these elements, in the same method. Most of those were relaxed by a learned potential and then loosely by DFT, which in a few left the potential's cell as it was.", "The energies of the metals with a U, and of O₂, F₂ and Cl₂, each have a shift that is fitted to measured formation enthalpies.", "A label such as Ba1 counts that element's sites, in the structure's order.", "The formation energy is relative to bcc Ba, Np's fitted energy, V's fitted energy and O₂'s fitted energy.", "Our list of phases has no other structure of this formula, so none was compared.", "The moments on neptunium are the spins alone, without the orbital moment, which opposes the spin and is usually as large or larger. The real moments on neptunium, and their order, may be quite different, or they may vanish.", "Neptunium has no stable isotope, so this crystal is radioactive.", "The formation energy isn't corrected for spin–orbit coupling.", "In our tests on oxides, the gap in r²SCAN with a U missed measured ones by 0.5 eV on average, and was about as often too wide as too narrow.", "r²SCAN+U can choose the wrong magnetic order, or give one to a crystal that really has none.", "With a U, an order of the d orbitals can distort a crystal far more than it really does."], "caution": "Some of these results are doubtful; see the notes after them.", "structure": {"cell": {"a": 10.485, "b": 5.963, "c": 14.813, "beta": 90.76}, "sites": [["Ba", "4a", 0, 0.0007, 0], ["Ba", "4a", 0.1656, 0.4976, 0.6565], ["Ba", "4a", 0.3338, 0.0014, 0.3286], ["Np", "4a", 0.1674, 0.4994, 0.9182], ["Np", "4a", 0.4993, 0.4978, 0.7385], ["V", "4a", 0.3325, 0.0011, 0.0771], ["O", "4a", 0.0732, 0.2857, 0.3116], ["O", "4a", 0.0966, 0.2043, 0.8385], ["O", "4a", 0.1636, 0.0002, 0.1593], ["O", "4a", 0.2467, 0.2068, 0.491], ["O", "4a", 0.266, 0.2672, 0.0116], ["O", "4a", 0.3383, 0.4973, 0.8256], ["O", "4a", 0.4018, 0.2649, 0.6493], ["O", "4a", 0.4206, 0.2174, 0.1694], ["O", "4a", 0.4956, 0.0023, 0.9987]], "relaxed_in": "r²SCAN+U (U = 1 eV on Np and 1 eV on V)", "before_relaxation": {"source": "a calculated one from the Alexandria database", "space_group": "P-3m1", "cell": {"a": 6.044, "c": 7.46}, "sites": [["Ba", "1a", 0, 0, 0], ["Ba", "2d", "1/3", "2/3", 0.3431], ["Np", "2d", "1/3", "2/3", 0.8223], ["V", "1b", 0, 0, 0.5], ["O", "3e", 0.5, 0, 0], ["O", "6i", 0.1625, 0.8375, 0.6619]]}}, "values": {"formation_energy_eV_per_atom": -3.216, "energy_above_hull_meV_per_atom": 65, "band_gap_eV": 1.07, "gap_is_direct": true, "least_direct_gap_eV": 1.07, "density_g_per_cm3": 7.75, "volume_Å3_per_atom": 15.43, "magnetic_order": "ferrimagnetic", "kind_of_order_is_decided_in_this_method": true, "net_moment_μB_per_formula_unit": 1.0, "band_gap_with_spin_orbit_eV": 1.02, "dimensions_of_bonding": 3, "is_polar": true, "nearest_neighbours_Å": {"V–O": 1.98, "Np–O": 2.1, "Ba–O": 2.78}, "neighbours": {"Ba1, Ba2 and Ba3": "12 O at 2.78 to 3.37 Å [BaO₁₂ cuboctahedron]", "Np1": "6 O at 2.17 to 2.27 Å [NpO₆ octahedron, angles 86 to 93°]", "Np2": "6 O at 2.10 to 2.17 Å [NpO₆ octahedron, angles 87 to 93°]", "V": "6 O at 1.98 to 2.16 Å [VO₆ octahedron]", "O1 and O2": "2 Np at 2.15 to 2.25 Å (163° apart) and 4 Ba (2 at 2.78 to 2.88 and 2 at 3.22 to 3.37 Å)", "O3, O4, O7, O8 and O9": "1 Np at 2.10 to 2.21 Å, 1 V at 1.98 to 2.16 Å and 4 Ba at 2.82 to 3.19 Å", "O5": "1 V at 1.98 Å, 1 Np at 2.20 Å and 4 Ba (2 at 2.78 to 2.83 and 2 at 3.21 to 3.24 Å)", "O6": "2 Np at 2.14 and 2.27 Å (180° apart) and 4 Ba (1 at 2.97, 1 at 2.99 and 2 at 3.07 Å)"}, "shortest_distances_of_other_pairs_Å": {"Ba–Np": 3.53, "Ba–V": 3.65}, "lowest_mixture_of_other_formulas": [{"formula": "BaNpO3", "space_group": "Pnma", "share_of_atoms": 0.667, "formation_energy_eV_per_atom": -3.444, "structure_is_by_analogy": true}, {"formula": "Ba3V2O8", "space_group": "R-3m", "share_of_atoms": 0.281, "formation_energy_eV_per_atom": -3.077, "structure_is_from": "the Materials Project"}, {"formula": "BaV10O15", "space_group": "Cmce", "share_of_atoms": 0.047, "formation_energy_eV_per_atom": -2.559, "structure_is_from": "the Materials Project"}, {"formula": "V", "share_of_atoms": 0.005}], "energy_above_that_mixture_meV_per_atom": 65}, "notes_on_the_results": {"notes": ["The crystal's relaxation began in space group P-3m1 with 15 atoms in the primitive cell, and didn't keep that symmetry.", "Through their 12 O, Ba1 and Ba2 each share faces with 6 Ba, 5 Np and 3 V, and corners with 12 Ba. Through its 12 O, Ba3 shares faces with 6 Ba, 6 Np and 2 V, and corners with 12 Ba. Through its 6 O, each Np shares faces with 8 Ba, and corners with 3 Np (Np–O–Np 163 to 180°) and 3 V. Through its 6 O, V shares faces with 8 Ba, and corners with 6 Np.", "The lowest calculated mixture of competing phases rests on the fitted energy of V, with which that metal's compounds are usually off by 0.1 eV for each of its atoms, and seldom by over 0.3. Alloys and other metal-rich compounds of V are left out in r²SCAN+U, and one of them might lower the mixture.", "Occupations of the f and d shells' natural orbitals, out of 1 for each spin, with U = 1 eV on Np and 1 eV on V: Np1, majority 0.99 × 3, 0.14 × 2, 0.13, 0.00 and minority 0.11 × 2, 0.10, 0.05, 0.04 × 2, 0.00; Np2, majority 1.00, 0.99, 0.29, 0.27, 0.19, 0.13, 0.11 and minority 0.18, 0.17, 0.16, 0.09 × 2, 0.06, 0.00; V, majority 0.97 × 2, 0.28, 0.21, 0.15 and minority 0.23, 0.20, 0.11, 0.08 × 2. These 5f orbitals are found without spin–orbit coupling, which would mix them, so the real states are combinations of them.", "The electrons with a U may settle in several states, and this is the lowest that a search found in this cell. The orbitals with a U have less symmetry than the starting structure, and the atoms were free to follow.", "The band gap is direct, at the zone-boundary point k = (1, 0, 0). Both edges of the gap belong to the majority spin. Here k is in the reciprocal axes of the conventional cell."]}, "run_times": {"relaxation_and_ground_state": ["The learned potential PET-OMat, first guess at the structure, which DFT may not use (15 atoms): 10 s on 4 vCPUs (AMD EPYC).", "r²SCAN+U single point, 5 runs (15 atoms): from 34 s to 5.9 min (both of those: 36 k-points, spin-polarised) on 4 vCPUs (Intel Xeon), summing to 17 min.", "r²SCAN+U single point, 46 runs (spin-polarised): from 25 s (30 atoms, 12 k-points, light settings) to 6.7 min (15 atoms, 48 k-points) on 16 vCPUs (Intel Xeon), summing to 95 min.", "r²SCAN+U search for the lowest filling of the orbitals, 3 runs (spin-polarised, light settings): from 5.0 min (30 atoms, 9 k-points) to 8.6 min (15 atoms, 12 k-points) on 4 vCPUs (Intel Xeon), summing to 21 min.", "r²SCAN+U relaxation, 13 runs (spin-polarised): from 3.4 min (15 atoms, 80 k-points, 4 steps) to 78 min (30 atoms, 40 k-points, 28 steps) on 16 vCPUs, summing to 5.1 h.", "r²SCAN+U relaxation, with its SCF unconverged (15 atoms, 80 k-points, spin-polarised, 24 steps): 55 min on 16 vCPUs (Intel Xeon).", "r²SCAN+U relaxation, unconverged, 2 runs (spin-polarised, 30 steps): 70 min (15 atoms, 80 k-points) and 73 min (30 atoms, 24 k-points) on 16 vCPUs (Intel Xeon).", "r²SCAN+U single point with band energies, 4 runs (30 atoms, spin-polarised): from 78 s (16 k-points, bands at 18 k-points) to 8.2 min (96 k-points, bands at 15 k-points) on 16 vCPUs (Intel Xeon), summing to 23 min.", "r²SCAN+U+SOC single point with band energies (30 atoms, 16 k-points, bands at 18 k-points): 12 min on 16 vCPUs (Intel Xeon).", "Together these used 172 vCPU-hours."]}}